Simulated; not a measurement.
{"formula": "Al2O3", "space_group": "C2/m", "property": "Seebeck coefficient against doping and temperature", "of": {"carriers": "electrons"}, "method": {"name": "Boltzmann equation at a constant relaxation time, on r²SCAN's bands with spin–orbit coupling", "program": "The DFT code and BoltzTraP2 26.3.1", "known_error": "In our only tests with gaps over 1 eV in r²SCAN, on three oxides and TiCoSb, whose gaps reach 2.2 eV, it fell short of all 14 measured coefficients, typically by a third."}, "notes": ["BoltzTraP2 interpolated the bands from 243 k-points that symmetry leaves distinct, and misses further points near the edges by about 1 meV.", "Each mass is that of one parabolic band with as many electrons and the same conductivity or Seebeck coefficient.", "The values without an axis are for grains of all orientations side by side. In so low a symmetry the axes are the conductivity's principal ones, which are found anew at each doping and temperature.", "While one sign of carrier conducts, the coefficient depends on how the relaxation time changes with energy, and not on its length. The second set of values has scattering in proportion to the density of states, which in doped crystals missed measurements by more, nearly always falling short, and sometimes had the wrong sign.", "The highest power factor is sought among the dopings of 10¹⁷ to 10²¹ per cm³ that give the coefficient the carriers' own sign, and leave the Fermi level within 0.5 eV of the gap.", "Doping only moves the Fermi level in the static crystal's bands, which is crude at 10²¹ per cm³. Phonon drag and polarons are left out, and whether the crystal can be so doped or so heated isn't calculated.", "The remaining notes are on the crystal's structure and ground state.", "A crystal with this formula and space group has been made, but this one began from another, predicted structure, and needn't have the same arrangement of atoms.", "The gap in r²SCAN is typically 20 to 30% too narrow, by our tests."], "caution": "Some of these results are doubtful; see the notes after them.", "structure": {"cell": {"a": 9.738, "b": 3.261, "c": 7.147, "beta": 104.64}, "sites": [["Al", "4i", 0.115, 0, 0.4313], ["Al", "4i", 0.238, 0, 0.8433], ["O", "4i", 0.0734, 0, 0.6664], ["O", "4i", 0.1923, 0, 0.0869], ["O", "4i", 0.3242, 0, 0.6234]], "relaxed_in": "r²SCAN", "starting_structure": "a calculated one from the Alexandria database"}, "values": {"net_doping_per_cm3": [1e+18, 1e+19, 1e+20, 1e+21], "seebeck_coefficient_microvolt_per_K": {"300 K": [-385, -196, -60, null], "600 K": [-475, -280, -111, null], "900 K": [-528, -332, -151, null]}, "seebeck_coefficient_with_scattering_by_density_of_states_microvolt_per_K": {"300 K": [-336, -154, -38, null], "600 K": [-427, -234, -77, null], "900 K": [-479, -284, -110, null]}, "seebeck_coefficient_by_axis_microvolt_per_K": {"best conducting": {"300 K": [-385, -196, -60, null], "600 K": [-475, -280, -111, null], "900 K": [-528, -332, -151, null]}, "second": {"300 K": [-385, -196, -59, null], "600 K": [-475, -280, -110, null], "900 K": [-528, -332, -151, null]}, "third": {"300 K": [-385, -196, -60, null], "600 K": [-475, -280, -111, null], "900 K": [-528, -332, -151, null]}}, "conductivity_over_relaxation_time_1e18_per_ohm_m_s": {"300 K": [0.065, 0.64, 6.2, null], "600 K": [0.063, 0.63, 6.1, null], "900 K": [0.062, 0.62, 6.0, null]}, "conductivity_over_relaxation_time_by_axis_1e18_per_ohm_m_s": {"best conducting": {"300 K": [0.067, 0.67, 6.4, null], "600 K": [0.066, 0.65, 6.3, null], "900 K": [0.064, 0.64, 6.2, null]}, "second": {"300 K": [0.065, 0.65, 6.2, null], "600 K": [0.064, 0.64, 6.1, null], "900 K": [0.062, 0.62, 6.0, null]}, "third": {"300 K": [0.061, 0.61, 5.9, null], "600 K": [0.06, 0.6, 5.8, null], "900 K": [0.059, 0.59, 5.7, null]}}, "fermi_level_above_the_conduction_band_bottom_eV": {"300 K": [-0.05, 0.02, 0.17, null], "600 K": [-0.15, -0.03, 0.16, null], "900 K": [-0.28, -0.1, 0.14, null]}, "conductivity_mass_in_electron_masses": {"300 K": [0.44, 0.44, 0.46, null], "600 K": [0.45, 0.45, 0.46, null], "900 K": [0.46, 0.46, 0.47, null]}, "seebeck_mass_in_electron_masses": {"300 K": [0.43, 0.43, 0.44, null], "600 K": [0.43, 0.43, 0.44, null], "900 K": [0.44, 0.44, 0.44, null]}, "highest_power_factor_over_relaxation_time_1e10_W_per_m_K2_s": {"300 K": 2.7, "600 K": 7.6, "900 K": 14}, "doping_at_that_power_factor_per_cm3": {"300 K": 3e+19, "600 K": 7e+19, "900 K": 1e+20}, "seebeck_coefficient_at_that_power_factor_microvolt_per_K": {"300 K": -130, "600 K": -132, "900 K": -133}, "gap_of_these_bands_eV": 5.52}, "ground_state": {"method": "r²SCAN", "program": "dft", "energy_above_hull_meV_per_atom": 88, "magnetic_order": "none"}, "notes_on_the_results": {"notes": ["The bands have a gap of 5.52 eV, against a gap of 5.52 eV without spin–orbit coupling.", "Within 0.3 eV of their bottom, the conduction bands have minima at Γ (one valley).", "A null Seebeck coefficient at one doping is where the Fermi level would lie over 0.5 eV beyond the gap, which wasn't calculated.", "The remaining notes are on the crystal's structure and ground state.", "The crystal lies 88 meV per atom above another structure of this formula, a measured one (COD 2300448) in space group R-3c."]}, "run_times": {"this_property": ["r²SCAN+SOC single point with band energies, 3 runs (10 atoms, 108 k-points): from 7 s (bands at 26 k-points) to 10 s (bands at 137 k-points) on 16 vCPUs, summing to 27 s.", "BoltzTraP2, band interpolation and Boltzmann transport (10 atoms, 7 bands, 243 irreducible k-points): 11 s on 4 vCPUs (AMD EPYC).", "BoltzTraP2, band interpolation and search for valleys (10 atoms, 7 bands, 243 irreducible k-points): 5 s on 4 vCPUs (AMD EPYC).", "Together these used 8.3 vCPU-minutes."]}}